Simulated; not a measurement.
{"formula": "AlVO4", "space_group": "Cmcm", "property": "lattice thermal conductivity", "of": {"temperature_K": 600}, "method": {"name": "the phonons' Boltzmann equation with three-phonon, four-phonon and isotope scattering, and wave-like tunnelling between branches, on forces from r²SCAN", "program": "The DFT code, phono3py 4.13 and FourPhonon 1.3, with our own scripts for the force constants", "known_error": "In our test of r²SCAN near 300 K on 44 crystals that are bonded in three dimensions, it lay typically 13% above single crystals' measured values and 50% above polycrystals', and one in ten was off by a factor of 2."}, "notes": ["The crystal is taken as perfectly ordered, and any mixing of its elements on one kind of site, as in a solid solution, would usually lower the conductivity, and greatly if their masses differ widely.", "The conductivity is a mean over directions, for the perfect lattice as it is at 0 K, whether or not that survives to this temperature.", "The force constants were fitted to the forces in 118 randomly displaced supercells, with Born charges found by perturbation theory with r²SCAN.", "The strongest bonds set the cubic forces' share, which says little of a loosely held atom.", "The carriers' medians are weighted by the heat that each mode carries, and that of the free path needn't be the product of the other two. These medians follow whichever modes still carry the heat, so more scattering can raise them.", "Branches are counted from the lowest at each wavevector.", "The phonons' mesh has 810 wavevectors, and a listed mode's share of the heat is that of all its equivalent wavevectors together. The modes nearest Γ also stand for the longer waves that the mesh misses, so their shares, and those of the lowest frequencies, depend on the mesh.", "Tunnelling between branches is in the conductivity, and is left out of the shares of the heat and of the medians.", "An element's sites are numbered in the order in which the structure lists them.", "Wavevectors q are in the reciprocal axes of the conventional cell.", "The remaining notes are on the crystal's structure and ground state.", "In our tests on thirteen oxides of pentavalent V, the gap in r²SCAN was from 13% narrower than the measured one to 30% wider, and more often wider."], "caution": "The crystal's structure or ground state is in some doubt; see the notes after the results.", "values": {"conductivity_W_per_m_K": 10, "conductivity_by_axis_W_per_m_K": {"a": 11, "b": 9.5, "c": 9.1}, "isotopically_pure_conductivity_W_per_m_K": 10, "conductivity_in_100_nm_grains_W_per_m_K": 7.7, "conductivity_by_axis_within_one_100_nm_grain_W_per_m_K": {"a": 8.3, "b": 7.2, "c": 7.7}, "frequency_below_which_heat_is_carried_in_100_nm_grains_cm-1": {"50%": 143, "90%": 354}, "percent_of_heat_by_the_lowest_three_branches_in_100_nm_grains": 61, "lattice_thermal_diffusivity_mm2_per_s": 2.9, "isochoric_heat_capacity_MJ_per_m3_K": 3.42, "heat_carriers": {"median_free_path_nm": 17, "median_speed_km_per_s": 4.1, "median_lifetime_ps": 3.9, "percent_of_heat_capacity_that_carries_half_the_heat": 1.8}, "frequency_below_which_heat_is_carried_cm-1": {"50%": 123, "90%": 332}, "percent_of_heat_by_frequency_cm-1": {"0 to 50": 13, "50 to 100": 27, "100 to 150": 23, "150 to 200": 12, "200 to 250": 7, "250 to 300": 5, "300 to 350": 5, "350 to 400": 3, "over 400": 5}, "percent_of_heat_by_branch": {"1": 24, "2": 22, "3": 23, "4": 4, "5": 3, "6": 4, "7 to 36": 19}, "modes_that_carry_the_most_heat": [{"branch": 3, "at": "q = (1/9, 0, 0)", "equivalent_wavevectors": 2, "frequency_cm-1": 61, "speed_km_per_s": 8.8, "lifetime_ps": 25, "percent_of_heat": 2.9}, {"branch": 3, "at": "q = (1/9, 1/5, 0)", "equivalent_wavevectors": 4, "frequency_cm-1": 85, "speed_km_per_s": 8.0, "lifetime_ps": 11, "percent_of_heat": 2.1}, {"branch": 1, "at": "q = (1/9, 0, 0)", "equivalent_wavevectors": 2, "frequency_cm-1": 28, "speed_km_per_s": 4.2, "lifetime_ps": 73, "percent_of_heat": 1.9}, {"branch": 3, "at": "q = (0, 1/5, 0)", "equivalent_wavevectors": 2, "frequency_cm-1": 58, "speed_km_per_s": 7.0, "lifetime_ps": 20, "percent_of_heat": 1.8}, {"branch": 3, "at": "q = (1/9, 1/5, 1/9)", "equivalent_wavevectors": 8, "frequency_cm-1": 95, "speed_km_per_s": 7.4, "lifetime_ps": 6.2, "percent_of_heat": 1.7}, {"branch": 1, "at": "q = (0, 1/5, 0)", "equivalent_wavevectors": 2, "frequency_cm-1": 35, "speed_km_per_s": 4.2, "lifetime_ps": 46, "percent_of_heat": 1.6}, {"branch": 2, "at": "q = (1/9, 1/5, 1/9)", "equivalent_wavevectors": 8, "frequency_cm-1": 61, "speed_km_per_s": 4.9, "lifetime_ps": 12, "percent_of_heat": 1.4}, {"branch": 3, "at": "q = (1/9, 0, 1/9)", "equivalent_wavevectors": 4, "frequency_cm-1": 73, "speed_km_per_s": 7.9, "lifetime_ps": 8.5, "percent_of_heat": 1.3}], "heat_capacity_weighted_anharmonic_linewidth_percent_of_frequency": 2.4, "cubic_forces_at_classical_thermal_displacements_percent_of_harmonic": 18, "four_phonon_percent_of_heat_carrying_phonons_scattering": 7, "tunnelling_percent_of_conductivity": 7}, "structure": {"cell": {"a": 5.497, "b": 8.067, "c": 5.822}, "sites": [["Al", "4a", 0, 0, 0], ["V", "4c", 0, 0.3578, 0.25], ["O", "8f", 0, 0.2334, 0.0257], ["O", "8g", 0.2286, 0.9807, 0.25]], "relaxed_in": "r²SCAN", "starting_structure": "a calculated one from the Alexandria database"}, "ground_state": {"method": "r²SCAN", "program": "dft", "energy_above_hull_meV_per_atom": 21, "magnetic_order": "none"}, "notes_on_the_results": {"notes": ["The conductivity would be 7% higher without four-phonon scattering, and unchanged in the relaxation-time approximation.", "Our own correction for the longest sound waves, which phono3py's mesh samples poorly, gives 10% of the conductivity.", "The grains' walls are taken to scatter every phonon. The conductivity in grains includes 0.66 W/(m K) of tunnelling, which was calculated again with the walls' scattering added to the modes' widths. The values by axis within one grain include tunnelling.", "Tunnelling isn't calculated again for the mean values without four-phonon scattering and with one isotope of each element, but is held at 0.66 W/(m K).", "By the fitted force constants, the lowest optical mode at Γ is 189 cm⁻¹, moving the atoms mostly along c, with 51% of its kinetic energy on O (50% on O1) and 49% on V; and the lowest mode of the waves that double the cell, at q = (1/2, 1/2, 0), is 111 cm⁻¹, moving the atoms mostly along b, with 44% of its kinetic energy on O (25% on O1 and 19% on O2), 35% on V and 21% on Al. A mode can be low because its atoms are heavy, so these shares needn't show which atom is held most loosely.", "A separate calculation of its harmonic spectrum, by frozen waves, found no imaginary mode at its own wavevectors.", "The remaining notes are on the crystal's structure and ground state.", "The crystal lies 21 meV per atom above another structure of this formula, one from the Materials Project in space group P-1."]}, "run_times": {"this_property": ["Drawing of randomly displaced supercells: 2 s on 4 vCPUs (AMD EPYC).", "r²SCAN single point, 42 runs: from 7 s to 12 s (both of those: 60 atoms, 9 k-points) on 16 vCPUs, summing to 6.7 min.", "r²SCAN single point, 80 runs: from 11 s (36 atoms, 9 k-points) to 27 s (60 atoms, 6 k-points) on 4 vCPUs (AMD EPYC), summing to 24 min.", "r²SCAN DFPT permittivity and Born charges with their ground state (12 atoms, 72 k-points, further k-points of its own for the field's response): 7 s on 16 vCPUs (Intel Xeon).", "phono3py and FourPhonon, phonon Boltzmann transport with three-phonon scattering and randomly sampled four-phonon processes, after a fit of force constants to given forces (12 atoms, 810 three-phonon q-points): 3.9 min on 16 vCPUs (AMD EPYC).", "Together these used 4.5 vCPU-hours."]}}